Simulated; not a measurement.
{"formula": "Ag7Ga", "space_group": "Fm-3m", "property": "relaxed structure and formation energy", "method": {"name": "r²SCAN", "program": "dft", "known_error": "On alloys and other crystals with few anions or none in our tests, it missed measured formation enthalpies by 0.05 eV per atom and volumes by 1.5% on average. Its competing phases and elements may have used any of our builds. Put on one zero, their energies agreed within 0.13 meV per atom in nine of ten, but about one magnetic run in fifty ended in another state."}, "notes": ["A learned potential took the relaxation's first steps, and DFT finished it. No distortion of lower symmetry was looked for, except any that an order of spins or orbitals brings, so the crystal may be unstable against one.", "The hull is built from a list of measured and predicted phases of these elements, in the same method. Most of those were relaxed by a learned potential and then loosely by DFT, which in a few left the potential's cell as it was.", "In our tests the cohesive energies of 22 transition metals missed by 0.4 eV per atom on average, and a compound carries its elements' errors in proportion.", "The states at the Fermi level are averaged over about 0.1 eV.", "A label such as Ag1 counts that element's sites, in the structure's order.", "The formation energy is relative to fcc Ag and α-Ga.", "Our list of phases has no other structure of this formula, so none was compared."], "structure": {"cell": {"a": 8.172}, "sites": [["Ag", "4a", 0, 0, 0], ["Ag", "24d", 0, 0.25, 0.25], ["Ga", "4b", 0.5, 0.5, 0.5]], "relaxed_in": "r²SCAN", "before_relaxation": {"source": "a calculated one from the Alexandria database", "space_group": "Fm-3m", "cell": {"a": 8.273}, "sites": [["Ag", "4a", 0, 0, 0], ["Ag", "24d", 0, 0.25, 0.25], ["Ga", "4b", 0.5, 0.5, 0.5]]}}, "values": {"formation_energy_eV_per_atom": 0.002, "energy_above_hull_meV_per_atom": 11, "cohesive_energy_eV_per_atom": 2.86, "band_gap_eV": 0.0, "states_at_fermi_level_per_eV_per_atom": 0.24, "unenhanced_sommerfeld_coefficient_mJ_per_K2_per_mol_of_atoms": 0.56, "density_g_per_cm3": 10.04, "volume_Å3_per_atom": 17.06, "magnetic_order": "none", "dimensions_of_bonding": 3, "is_polar": false, "nearest_neighbours_Å": {"Ag–Ag": 2.89, "Ag–Ga": 2.89}, "neighbours": {"Ag1": "12 Ag at 2.89 Å [cuboctahedron]", "Ag2": "10 Ag at 2.89 Å and 2 Ga at 2.89 Å [cuboctahedron]", "Ga": "12 Ag at 2.89 Å [cuboctahedron]"}, "lowest_mixture_of_other_formulas": [{"formula": "Ag7Ga2", "space_group": "P-62m", "share_of_atoms": 0.562, "formation_energy_eV_per_atom": -0.014, "structure_is_by_analogy": true}, {"formula": "Ag", "share_of_atoms": 0.438}], "energy_above_that_mixture_meV_per_atom": 11}, "notes_on_the_results": {"notes": ["The relaxed crystal is itself among the listed phases, one from Alexandria.", "No lower state came from starting with parallel spins."]}, "run_times": {"relaxation_and_ground_state": ["The learned potential PET-MAD, first guess at the structure, which DFT may not use (8 atoms): 12 s on 4 vCPUs (AMD EPYC).", "r²SCAN single point, 5 runs (8 atoms): from 6 s (6×6×6 k-mesh, light settings) to 9 s (9×9×9 k-mesh) on 4 vCPUs (AMD EPYC), summing to 37 s.", "r²SCAN relaxation (8 atoms, 7×7×7 k-mesh, 6 steps): 13 s on 4 vCPUs (AMD EPYC).", "r²SCAN single point with band energies (8 atoms, 7×7×7 k-mesh, bands at 72 k-points): 12 s on 4 vCPUs (AMD EPYC).", "Together these used 4.9 vCPU-minutes."]}}